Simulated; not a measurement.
{"material": "amorphous Si₆₁Ge₂₆Ba₁₃ oxide", "family": "silicate glasses and oxynitrides", "design": {"base": "Si", "second": "Ba", "second_percent": 13, "third": "Ge", "third_percent": 26, "fourth": null, "fourth_percent": 0, "nitrogen": 0}, "nominal_atomic_percent": {"Ba": 4.53, "Ge": 9.06, "O": 65.16, "Si": 21.25}, "method": "One cell of this glass, which learned potentials quenched from the melt and DFT then relaxed. One cell's values scatter about the glass's. Springs kept the hot anions from pairing. So fast a quench leaves more disorder than a real glass has, and the composition may really crystallise or unmix. VASP then calculated the cells in r²SCAN+rVV10 at one k-point, without spin. A cell counts as relaxed if no force is over 0.15 eV/Å. A learned potential proposes how the ions follow a strain or a field, and directions in which it slides are pinned. That can leave one cell's modulus a fifth too high. The moduli are Voigt's averages, an upper bound. Neighbours are counted within 1.32 times the cation's usual distance to its three nearest anions, and their means are over the cations. The mean bond length averages each kind of bond's median. The formation energy is from the elements' crystals and molecules, whose runs had their own cutoff and k-meshes, with no correction. The electrons' responses are plain r²SCAN's. The spectrum is of independent electrons on a finer mesh, with the empty bands raised by HSE06's shift. Tauc's line is fitted where α is 30,000 to 200,000 per cm, and no gap is given where it ends well below the cells' lowest transitions. The index is at 633 nm, from ε∞ in a finite field, with that spectrum's dispersion.", "check_against_measurements": {"summary": "Against measurements on dense films and bulk glasses of oxides and oxynitrides, this method's mean error, and its root-mean-square error in a change, were: density 1% low and 5% (45 cases); Young's modulus 18% low and 21% (29 cases); index 1% high and 3% (34 cases); dielectric constant κ 3% low and 37% (76 cases); Tauc gap 13% low and 23% (31 cases, and 1 with no value). Over amorphous materials of all sorts, they were 1% high and 2% for 50 bond lengths, and 1% high and 13% for 53 coordination numbers. No formation energy or thermal conductivity was compared.", "properties": {"density": {"bar": "met", "least_change_taken_as_resolved": "12%"}, "Young's modulus": {"bar": "missed, with an error in a change of 21% (23% among films), against a bar of 11% and 64% for predicting no change", "least_change_taken_as_resolved": "26%"}, "refractive index": {"bar": "missed, with an error in a change of 4.1% among films, against a bar of 3.5% and 19% for predicting no change", "least_change_taken_as_resolved": "7%"}, "dielectric constant κ": {"bar": "missed, with an error in a change of 37% (45% among films), against a bar of 15% and 90% for predicting no change", "least_change_taken_as_resolved": "45%"}, "Tauc gap": {"bar": "missed, with an error in a change of 23%, against a bar of 9% and 39% for predicting no change", "least_change_taken_as_resolved": "26%"}, "mean bond length": {"bar": "missed, with an error in a change of 2.7% among films, against a bar of 2% and 22% for predicting no change", "least_change_taken_as_resolved": "4%"}, "mean coordination number": {"bar": "missed, with an error in a change of 13% (15% among films), against a bar of 10% and 69% for predicting no change", "least_change_taken_as_resolved": "17%"}}}, "atoms_in_the_cell": {"Ba": 5, "Ge": 9, "O": 65, "Si": 21}, "density_g_per_cm3": 3.24, "youngs_modulus_gpa": 46.063, "mean_coordination": 4.371, "mean_bond_length_angstrom": 1.897, "formation_energy_ev_per_atom": -2.696, "bulk_modulus_gpa": 39.996, "shear_modulus_gpa": 17.607, "failures": [], "structure_from_the_learned_potential": {"cubic_cell_side_angstrom": 11.523, "positions_angstrom": {"Ba": [[3.902, 11.079, 8.538], [8.863, 6.626, 1.789], [3.114, 2.708, 5.753], [8.551, 7.489, 5.97], [8.941, 10.406, 9.746]], "Ge": [[8.261, 4.596, 10.044], [1.995, 6.211, 1.876], [0.453, 0.984, 6.772], [5.263, 4.023, 9.119], [7.127, 7.456, 10.527], [6.184, 4.519, 6.217], [5.431, 6.902, 8.292], [1.658, 3.696, 0.202], [10.488, 3.903, 7.73]], "O": [[1.233, 4.693, 1.557], [7.545, 8.084, 3.608], [4.232, 2.86, 9.924], [9.089, 3.788, 8.717], [5.241, 7.346, 4.552], [6.022, 11.511, 10.104], [4.825, 5.714, 9.42], [1.87, 0.996, 7.692], [6.463, 6.093, 7.116], [4.799, 4.716, 5.004], [0.864, 7.057, 10.013], [8.877, 11.314, 2.44], [0.931, 4.002, 5.155], [4.961, 3.822, 7.418], [3.614, 10.449, 0.979], [3.018, 2.72, 0.702], [4.209, 0.046, 6.084], [10.53, 0.472, 0.549], [1.816, 8.672, 8.199], [5.569, 5.656, 2.541], [2.068, 7.41, 5.922], [10.128, 4.853, 6.274], [2.209, 9.323, 10.628], [1.19, 1.052, 5.066], [11.221, 9.482, 9.736], [2.336, 6.286, 3.584], [7.161, 3.062, 6.395], [6.136, 8.208, 9.24], [8.083, 2.628, 4.071], [1.06, 8.576, 3.845], [1.587, 0.246, 11.464], [5.993, 9.897, 4.877], [9.233, 10.064, 4.778], [11.389, 6.428, 4.668], [4.432, 11.353, 3.364], [1.113, 9.842, 1.515], [0.068, 4.831, 8.701], [6.122, 11.014, 1.262], [7.983, 0.852, 0.151], [5.521, 1.842, 0.528], [8.295, 8.404, 11.292], [8.865, 4.812, 0.077], [7.8, 6.218, 9.451], [3.493, 6.523, 1.038], [5.185, 8.978, 2.537], [6.099, 6.811, 0.307], [7.105, 5.4, 4.775], [8.46, 0.775, 6.051], [4.17, 7.798, 7.469], [8.632, 9.84, 7.245], [11.28, 10.999, 3.537], [0.622, 7.3, 1.597], [9.356, 2.409, 1.862], [0.891, 1.4, 2.286], [6.786, 3.625, 9.841], [10.813, 11.204, 6.638], [10.53, 1.878, 4.125], [4.963, 4.416, 0.388], [0.378, 2.571, 11.456], [10.296, 8.956, 2.523], [2.051, 4.719, 10.387], [10.106, 4.387, 3.655], [6.175, 1.095, 4.802], [10.897, 2.297, 7.255], [2.306, 6.029, 8.102]], "Si": [[11.128, 4.797, 4.939], [2.143, 10.312, 0.378], [0.484, 1.148, 0.707], [0.282, 0.981, 3.738], [1.287, 5.659, 9.312], [5.008, 5.883, 1.034], [9.128, 0.914, 1.274], [2.586, 7.475, 7.425], [6.06, 8.605, 3.864], [4.474, 2.924, 0.023], [9.826, 10.337, 3.311], [9.257, 10.883, 6.23], [7.477, 1.855, 5.356], [1.013, 8.667, 9.658], [5.163, 11.325, 4.852], [1.341, 7.141, 4.547], [5.65, 5.835, 4.134], [6.348, 0.523, 0.02], [4.827, 10.479, 2.044], [0.401, 8.719, 2.38], [9.507, 2.886, 3.405]]}}, "structure_relaxed_by_dft": {"cubic_cell_side_angstrom": 11.504, "positions_angstrom": {"Ba": [[3.896, 11.016, 8.513], [8.855, 6.605, 1.804], [3.108, 2.716, 5.756], [8.564, 7.457, 5.99], [8.921, 10.417, 9.747]], "Ge": [[8.252, 4.579, 10.028], [1.996, 6.212, 1.858], [0.462, 0.97, 6.758], [5.245, 4.019, 9.119], [7.142, 7.448, 10.519], [6.181, 4.512, 6.213], [5.421, 6.898, 8.292], [1.651, 3.686, 0.202], [10.467, 3.897, 7.701]], "O": [[1.228, 4.686, 1.562], [7.538, 8.067, 3.609], [4.21, 2.853, 9.924], [9.08, 3.759, 8.705], [5.237, 7.336, 4.572], [6.011, 11.475, 10.08], [4.804, 5.712, 9.425], [1.868, 0.992, 7.703], [6.452, 6.083, 7.115], [4.795, 4.706, 4.997], [0.854, 7.041, 9.999], [8.847, 11.302, 2.444], [0.928, 4.014, 5.154], [4.95, 3.82, 7.414], [3.602, 10.427, 0.977], [3.009, 2.716, 0.729], [4.183, 0.052, 6.068], [10.507, 0.454, 0.543], [1.802, 8.66, 8.182], [5.557, 5.662, 2.543], [2.064, 7.414, 5.905], [10.097, 4.864, 6.253], [2.21, 9.293, 10.605], [1.206, 1.033, 5.053], [11.192, 9.466, 9.721], [2.345, 6.294, 3.567], [7.159, 3.054, 6.397], [6.135, 8.204, 9.239], [8.076, 2.623, 4.064], [1.057, 8.582, 3.826], [1.587, 0.249, 11.409], [5.99, 9.893, 4.866], [9.212, 10.03, 4.78], [11.366, 6.435, 4.642], [4.424, 11.33, 3.347], [1.085, 9.847, 1.49], [0.064, 4.837, 8.667], [6.116, 10.968, 1.254], [7.961, 0.852, 0.151], [5.503, 1.819, 0.538], [8.306, 8.404, 11.291], [8.85, 4.793, 0.089], [7.812, 6.213, 9.433], [3.493, 6.518, 1.012], [5.165, 8.944, 2.541], [6.113, 6.794, 0.31], [7.107, 5.39, 4.774], [8.447, 0.765, 6.035], [4.168, 7.805, 7.461], [8.607, 9.816, 7.255], [11.248, 10.98, 3.527], [0.62, 7.299, 1.577], [9.349, 2.407, 1.851], [0.893, 1.384, 2.264], [6.771, 3.612, 9.829], [10.794, 11.173, 6.628], [10.528, 1.883, 4.113], [4.97, 4.4, 0.404], [0.364, 2.566, 11.425], [10.264, 8.942, 2.509], [2.05, 4.705, 10.365], [10.09, 4.39, 3.637], [6.154, 1.105, 4.794], [10.892, 2.303, 7.207], [2.312, 6.023, 8.086]], "Si": [[11.103, 4.807, 4.923], [2.136, 10.296, 0.363], [0.48, 1.138, 0.685], [0.294, 0.975, 3.726], [1.288, 5.648, 9.293], [5.008, 5.877, 1.03], [9.109, 0.912, 1.27], [2.583, 7.469, 7.407], [6.052, 8.589, 3.869], [4.463, 2.913, 0.042], [9.793, 10.314, 3.31], [9.235, 10.853, 6.229], [7.465, 1.851, 5.349], [1.006, 8.646, 9.643], [5.147, 11.312, 4.839], [1.343, 7.146, 4.526], [5.648, 5.828, 4.135], [6.332, 0.509, 0.02], [4.817, 10.443, 2.038], [0.389, 8.717, 2.361], [9.497, 2.884, 3.395]]}}, "run_times": ["melt and quench on the learned potential PET-MAD-S 1.6 (with VASP's single points, to correct its pressure), 6 runs (98 to 100 atoms): 7,401 to 8,889 s each on 4 vCPUs (AMD EPYC).", "r²SCAN+rVV10 relaxation in VASP, 6 runs (98 to 100 atoms): 765 to 2,996 s each on 16 vCPUs (AMD EPYC, Intel Xeon).", "r²SCAN response to a field in VASP, 4 runs (98 to 100 atoms): 780 to 1,973 s each on 16 vCPUs (AMD EPYC, Intel Xeon).", "r²SCAN response to a field in VASP (again, by damped steps, as the Born charges had missed their sum rule), 2 runs (98 to 100 atoms): 2,813 to 3,191 s each on 16 vCPUs (AMD EPYC).", "r²SCAN+rVV10 force constants in VASP, 4 runs (98 to 100 atoms): 912 to 1,842 s each on 16 vCPUs (AMD EPYC).", "r²SCAN+rVV10 elastic constants in VASP, 6 runs (98 to 100 atoms): 1,595 to 3,808 s each on 16 vCPUs (AMD EPYC, Intel Xeon).", "HSE06 levels in VASP, 4 runs (98 to 100 atoms): 205 to 401 s each on 16 vCPUs (AMD EPYC, Intel Xeon).", "r²SCAN optical spectrum in VASP, 4 runs (98 to 100 atoms): 918 to 1,090 s each on 16 vCPUs (AMD EPYC)."]}